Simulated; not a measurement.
{"formula": "Cs2NaRhI6", "space_group": "Fm-3m", "property": "relaxed structure and formation energy", "method": {"name": "r²SCAN+rVV10", "program": "our DFT code"}, "notes": ["A learned potential took the relaxation's first steps, and DFT finished it. No distortion of lower symmetry was looked for, except any that an order of spins or orbitals brings, so the crystal may be unstable against one.", "The values with spin–orbit coupling rest on a further run, with no atom moved. All the others leave it out. In our tests on six compounds, our DFT code and VASP differed by 0.01 eV per atom on average in the coupling's effect on the formation energy.", "The hull is built from a list of measured and predicted phases of these elements, in the same method. Most of those were relaxed by a learned potential and then loosely by DFT, which in a few left the potential's cell as it was.", "In our tests the cohesive energies of 22 transition metals missed by 0.4 eV per atom on average, and a compound carries its elements' errors in proportion.", "The formation energy is relative to bcc Cs, bcc Na, fcc Rh and solid I₂.", "Our list of phases has no other structure of this formula, so none was compared.", "With spin–orbit coupling a gap in r²SCAN+rVV10 is usually too narrow, so it needn't be nearer the real one than the gap without."], "caution": "Some of these results are doubtful; see the notes after them.", "structure": {"cell": {"a": 11.565}, "sites": [["Cs", "8c", 0.25, 0.25, 0.25], ["Na", "4a", 0, 0, 0], ["Rh", "4b", 0.5, 0.5, 0.5], ["I", "24e", 0.2673, 0, 0]], "relaxed_in": "r²SCAN+rVV10", "before_relaxation": {"source": "a calculated one from the Alexandria database", "space_group": "Fm-3m", "cell": {"a": 11.826}, "sites": [["Cs", "8c", 0.25, 0.25, 0.25], ["Na", "4a", 0, 0, 0], ["Rh", "4b", 0.5, 0.5, 0.5], ["I", "24e", 0.2703, 0, 0]]}}, "values": {"formation_energy_eV_per_atom": -1.109, "energy_above_hull_meV_per_atom": 50, "cohesive_energy_eV_per_atom": 2.83, "band_gap_eV": 0.83, "gap_is_direct": false, "least_direct_gap_eV": 0.86, "density_g_per_cm3": 4.95, "volume_Å3_per_atom": 38.67, "magnetic_order": "none", "formation_energy_with_spin_orbit_eV_per_atom": -1.097, "band_gap_with_spin_orbit_eV": 0.68, "least_direct_gap_with_spin_orbit_eV": 0.81, "dimensions_of_bonding": 3, "is_polar": false, "nearest_neighbours_Å": {"Rh–I": 2.69, "Na–I": 3.09, "Cs–I": 4.09}, "neighbours": {"Cs": "12 I at 4.09 Å [CsI₁₂ cuboctahedron]", "Na": "6 I at 3.09 Å [NaI₆ octahedron]", "Rh": "6 I at 2.69 Å [RhI₆ octahedron]", "I": "1 Rh at 2.69 Å, 1 Na at 3.09 Å and 4 Cs at 4.09 Å"}, "lowest_mixture_of_other_formulas": [{"formula": "Cs3Rh2I9", "space_group": "P6_3/mmc", "share_of_atoms": 0.7, "formation_energy_eV_per_atom": -0.978, "structure_is_by_analogy": true}, {"formula": "NaI", "space_group": "Fm-3m", "share_of_atoms": 0.2, "formation_energy_eV_per_atom": -1.472, "structure_is_from": "the Materials Project"}, {"formula": "CsI", "space_group": "Pm-3m", "share_of_atoms": 0.1, "formation_energy_eV_per_atom": -1.802, "structure_is_from": "the Materials Project"}], "energy_above_that_mixture_meV_per_atom": 50}, "notes_on_the_results": {"notes": ["Through its 6 I, Na shares corners with 6 Rh. Through its 6 I, Rh shares corners with 6 Na. That count leaves out Cs.", "No moments survive from a start with parallel spins.", "The band gap is indirect, from Γ to X. The least direct gap lies at X.", "In our tests on compounds of Rh, Ir, Pd, Pt or Au with oxygen or a halogen, so narrow a gap in r²SCAN+rVV10 was typically 45 to 65% narrower than HSE06's, which may itself be too wide."], "on_the_method": {"known_error": "On compounds with a large volume per atom in our tests, it missed measured formation enthalpies by 0.06 eV per atom and volumes by 1.7% on average. Its competing phases and elements may have used any of our builds. Put on one zero, their energies agreed within 0.13 meV per atom in nine of ten, but about one magnetic run in fifty ended in another state."}}, "run_times": {"relaxation_and_ground_state": ["The learned potential PET-MAD, first guess at the structure, which DFT may not use (10 atoms): 12 s on 4 vCPUs (AMD EPYC).", "Our DFT code, r²SCAN+rVV10 single point, 2 runs (10 atoms, 3×3×3 k-mesh): 10 s and 28 s (spin-polarised) on 4 vCPUs (Intel Xeon).", "Our DFT code, r²SCAN+rVV10 relaxation (10 atoms, 3×3×3 k-mesh, 5 steps): 31 s on 4 vCPUs (Intel Xeon).", "Our DFT code, r²SCAN+rVV10 relaxation (10 atoms, 5×5×5 k-mesh, 2 steps): 8 s on 16 vCPUs (Intel Xeon).", "Our DFT code, r²SCAN+rVV10 single point with band energies, 3 runs (10 atoms, 4×4×4 k-mesh): from 21 s (bands at 12 k-points) to 39 s (bands at 33 k-points) on 4 vCPUs (Intel Xeon), summing to 81 s.", "Our DFT code, r²SCAN+rVV10+SOC single point with band energies, 2 runs (10 atoms, 3×3×3 k-mesh): 8 s (with a search for the band edges over many further k-points) and 14 s (bands at 8 k-points) on 16 vCPUs (Intel Xeon).", "Together these used 19 vCPU-minutes."]}}